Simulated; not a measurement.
{"formula": "HfZrAu", "space_group": "I4mm", "property": "orbital make-up of the electronic states", "method": {"name": "r²SCAN, with Löwdin's projections of the states", "program": "our DFT code", "known_error": "In our tests on 61 crystals, our DFT code and VASP agreed within 0.05 eV on a centre and 1 point on a share nine times in ten, but another choice of orbitals often changes a share by 10 to 60% of itself, and typically moves a centre by 0.1 eV, or by 0.3 for an early metal's d and 0.7 for a metal's p."}, "notes": ["Our DFT code projects the states on free atoms' orbitals, made orthogonal by Löwdin's method, and our own script averages over energy, so counts and shares are approximate.", "A shell's centre is the mean energy of the middle 80% of its filled states, over all its element's atoms, and its marks are the means around their 10% and 90% points. Its count includes its share of the bonds, so a formally empty shell has one too.", "Energies are from the Fermi level, and states are counted down to −12 eV, or −17 for Hf 5d and Zr 4d. A shell may have gaps between its marks, so its centre is a mean and needn't be a level. Weight in a distant band can pull a mark far out, and the centre too.", "Densities of states are of both spins, and are converged to about 5%, except beside narrow peaks and in dips. Those at the Fermi level are averaged over about 0.1 eV, so beside a steep edge they take in its tail.", "These states are calculated without spin–orbit coupling, which would split Au 5d and Hf 5d."], "caution": "Some of these results are doubtful; see the notes after them.", "structure": {"cell": {"a": 3.265, "c": 11.676}, "sites": [["Hf", "2a", 0, 0, 0], ["Zr", "2a", 0, 0, 0.3218], ["Au", "2a", 0, 0, 0.6512]], "relaxed_in": "r²SCAN", "starting_structure": "a calculated one from the Open Quantum Materials Database"}, "values": {"filled_shells": {"Hf 5d": {"electrons_per_atom": 3.0, "centre_eV": -2.03, "lower_mark_eV": -5.6, "upper_mark_eV": -0.6}, "Zr 4d": {"electrons_per_atom": 3.1, "centre_eV": -1.66, "lower_mark_eV": -4.8, "upper_mark_eV": -0.5}, "Au 5d": {"electrons_per_atom": 9.5, "centre_eV": -5.38, "lower_mark_eV": -6.1, "upper_mark_eV": -3.9}}, "states_at_the_fermi_level_per_eV_per_atom": 0.37, "mean_states_per_eV_per_atom_in_ranges_from_the_fermi_level": {"−1.5 to 0 eV": 0.93, "−0.3 to 0 eV": 0.39, "0 to 0.3 eV": 0.31, "0 to 1.5 eV": 0.85}, "shares_at_the_fermi_level_percent": {"Zr 4d": 31, "Hf 5d": 22, "Au 5d": 4, "the rest": 42}, "states_at_the_fermi_level_per_eV_per_atom_of_its_element": {"Hf 5d": 0.24, "Zr 4d": 0.35, "Au 5d": 0.045}}, "ground_state": {"method": "r²SCAN", "program": "our DFT code", "energy_above_hull_meV_per_atom": 0, "magnetic_order": "none"}, "notes_on_the_results": {"notes": ["Within 1.5 eV of the Fermi level the density of states, per eV and atom and averaged over about 0.1 eV, is highest (1.40) at −1.45 eV. It stays above half of that from −1.68 to −0.43 eV, which reaches beyond those 1.5 eV. Within 1.5 eV of the Fermi level it is lowest (0.28) at +0.15 eV.", "The rest of the states lies in shells that aren't named, such as most elements' outer s, or in no orbital, as between the atoms. At the Fermi level it is so large that the named shells are a poor description. Most metals' empty p shells aren't projected on, so their neighbours' counts and shares take in part of that weight."]}, "run_times": {"this_property": ["Our DFT code, r²SCAN single point with density of states (3 atoms, 11×11×11 k-mesh, 21×21×21 k-mesh for the density of states): 52 s on 4 vCPUs (AMD EPYC)."]}}